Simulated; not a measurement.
{"formula": "Sr", "space_group": "Fm-3m", "property": "relaxed structure and ground state", "method": {"name": "vdW-DF3-opt2", "program": "VASP 6.6.1", "in_general": "The crystal is relaxed with density functional theory in VASP, a plane-wave PAW code, using vdW-DF3-opt2, a nonlocal van der Waals functional, with spin. DFT starts from a learned potential's guess (PET-MAD or PET-OMat) where that lies near the starting structure, and from the starting structure too where the guess goes far. A few collinear magnetic orders are tried wherever a moment survives, and the relaxation keeps the starting symmetry unless such an order lowers it. All this is at 0 K, for perfectly ordered crystals, without zero-point energy, spin–orbit coupling or a Hubbard U. VASP gives the energies, forces and stresses, and our own optimiser moves the atoms and the cell, with the stress corrected for the finite cutoff."}, "values": {"volume_Å3_per_atom": 51.81, "density_g_per_cm3": 2.81, "formation_energy_eV_per_atom": 0.0, "band_gap_eV": 0.0, "magnetic_order": "none"}, "structure": {"cell": {"a": 5.918}, "sites": [["Sr", "4a", 0, 0, 0]], "relaxed_in": "vdW-DF3-opt2", "starting_structure": "a measured one from the Crystallography Open Database", "before_relaxation": {"space_group": "Fm-3m", "cell": {"a": 6.085}, "sites": [["Sr", "4a", 0, 0, 0]]}}, "measured": ["Measured at an unlisted temperature: a = 6.085 Å (Wyckoff, Crystal Structures, volume 1, 1963; COD 9008484). The relaxed volume is 8.0% smaller."], "notes_on_the_results": {"notes": ["Relaxed Sr: space group Fm-3m, 1 atom in the primitive cell, 51.81 Å³ per atom, 2.81 g/cm³", "Neighbours: Sr has 12 Sr at 4.18 Å [cuboctahedron].", "Formation energy: 0.000 eV per atom, from fcc Sr (space group Fm-3m).", "Magnetism: no moments survive from a start with parallel spins.", "Band gap (vdW-DF3-opt2): none, or under 0.05 eV, as the valence and conduction bands touch or nearly do. They are at most 0.03 eV apart, and the search goes no further. The density of states at the Fermi level, averaged over about 0.1 eV, is 0.78 per eV per atom."]}, "run_times": {"this_calculation": ["VASP, vdW-DF3-opt2 single point (1 atom, 5×5×5 k-mesh, spin-polarised, light settings): 15 s on 16 vCPUs (AMD EPYC).", "The learned potential PET-OMat, finite-difference Hessian to precondition DFT's relaxation, 3 runs (1 atom): 8 to 10 s each on 4 vCPUs (Intel Xeon), summing to 26 s.", "VASP, vdW-DF3-opt2 relaxation, 3 runs (1 atom): from 29 s (6×6×6 k-mesh, 4 steps) to 44 s (13×13×13 k-mesh, 3 steps) on 16 vCPUs (AMD EPYC), summing to 1.8 min.", "VASP, vdW-DF3-opt2 single point with band energies (1 atom, 1,024 k-points, bands at 85 k-points): 19 s on 16 vCPUs (AMD EPYC).", "Together these used 40 vCPU-minutes."]}}